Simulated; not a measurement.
{"formula": "Y4N2Te2S", "space_group": "C2/m", "property": "band gap under pressure", "method": {"name": "r²SCAN, from cells of slightly less and more volume with the shape and atoms relaxed, at 0 K", "program": "dft", "known_error": "In our tests of r²SCAN on nine mostly stiff crystals without moments, the gap's dE/d ln V was on average 1.0 eV from the measured one and its dE/dP 7 meV per GPa, though a soft crystal's error per GPa can be many times that."}, "notes": ["The slopes leave out spin–orbit coupling, which can change them."], "caution": "Some of these results are doubtful; see the notes after them.", "structure": {"cell": {"a": 15.262, "b": 3.979, "c": 7.216, "beta": 106.86}, "sites": [["Y", "4i", 0.2095, 0, 0.1488], ["Y", "4i", 0.454, 0, 0.2244], ["N", "4i", 0.3257, 0, 0.0124], ["Te", "4i", 0.1324, 0, 0.5354], ["S", "2a", 0, 0, 0]], "relaxed_in": "r²SCAN", "starting_structure": "a calculated one from the Alexandria database"}, "values": {"gap_slope_with_pressure_meV_per_GPa": null, "gap_slope_with_log_volume_eV": null, "least_direct_gap_slope_with_log_volume_eV": 0.34, "hydrostatic_bulk_modulus_GPa": 53.7}, "ground_state": {"method": "r²SCAN", "program": "dft", "energy_above_hull_meV_per_atom": 37, "band_gap_eV": 0.68, "band_gap_with_spin_orbit_eV": 0.65, "magnetic_order": "none"}, "notes_on_the_results": {"notes": ["With 2% less and more volume (steps of 0.02 in ln V), and the shape and atoms relaxed, the pressure changes by +1.17 and −0.98 GPa, which is a bulk modulus of 53.7 GPa. Each 1% of volume changes a by 0.46%, b by 0.23% and c by 0.18%, and the angles too.", "The r²SCAN gap changes by −27 meV when squeezed and by +12 meV when stretched. Those make no single slope, as the bottom of the conduction bands moves to another k-point when squeezed. The squeezed side alone gives a dE/d ln V of 1.33 eV and the stretched side 0.58, and neither counts as a result.", "The least direct gap changes by −3 meV when squeezed and by +10 meV when stretched, so its dE/d ln V is 0.34 eV and its dE/dP is −6.2 meV per GPa. The two sides differ, so that slope is rough.", "Its elastic constants didn't settle whether the structure is mechanically stable, and these results are for it with its symmetry kept.", "A slope of under 1 eV in the volume is within the method's error, so even its sign is unsure.", "The remaining notes are on the crystal's structure and ground state.", "Without spin–orbit coupling, a narrow gap in r²SCAN of a compound of Sb, Te, Hg or Tl can be too wide as well as too narrow."]}, "run_times": {"this_property": ["r²SCAN relaxation in a fixed cell, 9 runs (9 atoms, 200 k-points): from 7 s (1 step) to 17 s (5 steps) on 16 vCPUs (AMD EPYC), summing to 1.9 min.", "r²SCAN single point with band energies, 3 runs (9 atoms): from 15 s (120 k-points, bands at 50 k-points) to 17 s (135 k-points, bands at 52 k-points) on 4 vCPUs (AMD EPYC), summing to 48 s.", "Together these used 34 vCPU-minutes."]}}